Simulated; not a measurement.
{"formula": "Zr4CoAg", "space_group": "P4/mcc", "property": "Bader charges", "method": {"name": "r²SCAN, with Bader's analysis of the density", "program": "our DFT code", "known_error": "In our tests on over 100 crystals, our DFT code's and VASP's mean charges of an element differed by 0.01 e in the median, and by about 0.3 e at most, in perchlorates, where our DFT code's match a calculation with all the electrons."}, "notes": ["A Bader charge is not an oxidation state: in a salt it's usually smaller, and in an alloy it also counts how the atoms share the space.", "Our own script averages the atoms' charges, and gives any maximum of the density on a bond between two like atoms of a non-metal or metalloid to those atoms.", "Electrons between the atoms, as in an electride, count as an atom's unless the density has a maximum there.", "The remaining notes are on the crystal's structure and ground state.", "r²SCAN puts the magnetic metals Cr, Fe and Co too low in energy beside many of their compounds, so one that has been made can seem unstable, most of all where that element is among its competing phases."], "values": {"mean_charges_e": {"Zr": 0.79, "Co": -1.9, "Ag": -1.25}, "mean_basin_volumes_Å3": {"Zr": 19.2, "Co": 19.4, "Ag": 23.0}}, "structure": {"cell": {"a": 6.613, "c": 5.454}, "sites": [["Zr", "8m", 0.1442, 0.3193, 0], ["Co", "2a", 0, 0, 0.25], ["Ag", "2c", 0.5, 0.5, 0.25]], "relaxed_in": "r²SCAN", "starting_structure": "a calculated one from the Alexandria database"}, "ground_state": {"method": "r²SCAN", "program": "our DFT code", "energy_above_hull_meV_per_atom": 65, "magnetic_order": "none"}, "run_times": {"this_property": ["Our DFT code, r²SCAN single point with Bader charges (12 atoms, 360 k-points): 65 s on 4 vCPUs (AMD EPYC)."]}}